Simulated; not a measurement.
{"material": "amorphous Bi₅₀Si₅₀ oxide", "family": "optical oxide films and glasses", "design": {"base": "Bi", "second": "Si", "second_percent": 50, "third": null, "third_percent": 0, "fourth": null, "fourth_percent": 0}, "nominal_atomic_percent": {"Bi": 18.18, "O": 63.64, "Si": 18.18}, "method": "The learned potential PET-MAD-S 1.6 cooled 6 melts of about 99 atoms (starting temperature 3900 to 4300 K) at 86 to 95 K/ps, with its pressure corrected to DFT's, to 45% of their starting temperature, and then to 300 K in a few ps. r²SCAN+rVV10 then relaxed each glass's atoms and volume at 0 K. Springs kept the hot anions from pairing. So fast a quench leaves more disorder than a real glass has, and the composition may really crystallise or unmix. VASP then calculated the cells in r²SCAN+rVV10 at one k-point, without spin. A cell counts as relaxed if no force is over 0.15 eV/Å. A learned potential proposes how the ions follow a strain or a field, and directions in which it slides are pinned. That can leave one cell's modulus a fifth too high. The moduli are Voigt's averages, an upper bound. Neighbours are counted within 1.32 times the cation's usual distance to its three nearest anions, and their means are over the cations. The mean bond length averages each kind of bond's median. The formation energy is from the elements' crystals and molecules, whose runs had their own cutoff and k-meshes, with no correction. The electrons' responses are plain r²SCAN's. ε∞ and the Born charges are from our DFT code, by perturbation theory on a 3×3×3 mesh, and the ions' part of κ from its r²SCAN+rVV10 forces at one k-point. For the charges and the ions' part, our DFT code first relaxed each cell's atoms and volume again, in r²SCAN+rVV10. ε∞, the other values and any relaxed structure shown are of the cells as VASP had relaxed them. The spectrum is VASP's, of independent electrons on a 2×2×2 mesh, with the empty bands raised by HSE06's shift. Tauc's line is fitted where α is 30,000 to 200,000 per cm, and no gap is given where it ends well below the cells' lowest transitions. The index is at 633 nm, from our DFT code's ε∞, with that spectrum's dispersion.", "check_against_measurements": {"summary": "Against measurements on dense films and bulk glasses of oxides and oxynitrides, this method's mean error, and its root-mean-square error in a change, were: density 1% low and 5% (45 cases); Young's modulus 18% low and 21% (29 cases); index 1% high and 3% (34 cases); dielectric constant κ 3% low and 37% (76 cases); Tauc gap 13% low and 23% (31 cases, and 1 with no value). Over amorphous materials of all sorts, they were 1% high and 2% for 50 bond lengths, and 1% high and 13% for 53 coordination numbers. No formation energy or thermal conductivity was compared. Those cases had ε∞, the Born charges and the forces from VASP, so the index and κ with our DFT code's haven't been compared with measurements.", "properties": {"density": {"bar": "met", "least_change_taken_as_resolved": "12%"}, "Young's modulus": {"bar": "missed, with an error in a change of 21% (23% among films), against a bar of 11% and 64% for predicting no change", "least_change_taken_as_resolved": "26%"}, "refractive index": {"bar": "missed, with an error in a change of 4.1% among films, against a bar of 3.5% and 19% for predicting no change", "least_change_taken_as_resolved": "7%"}, "dielectric constant κ": {"bar": "missed, with an error in a change of 37% (45% among films), against a bar of 15% and 90% for predicting no change", "least_change_taken_as_resolved": "57%"}, "Tauc gap": {"bar": "missed, with an error in a change of 23%, against a bar of 9% and 39% for predicting no change", "least_change_taken_as_resolved": "26%"}, "mean bond length": {"bar": "missed, with an error in a change of 2.7% among films, against a bar of 2% and 22% for predicting no change", "least_change_taken_as_resolved": "4%"}, "mean coordination number": {"bar": "missed, with an error in a change of 13% (15% among films), against a bar of 10% and 69% for predicting no change", "least_change_taken_as_resolved": "17%"}}}, "density_g_per_cm3": {"mean": 5.795, "standard_error": 0.069, "cells": 6}, "youngs_modulus_gpa": {"mean": 55.312, "standard_error": 1.898, "cells": 5}, "refractive_index": {"mean": 1.938, "standard_error": 0.016, "cells": 4}, "static_dielectric_constant": {"mean": 13.961, "standard_error": 0.342, "cells": 4}, "tauc_gap_ev": {"mean": 3.954, "standard_error": 0.058, "cells": 4}, "mean_coordination": {"mean": 4.574, "standard_error": 0.044, "cells": 6}, "mean_bond_length_angstrom": {"mean": 1.994, "standard_error": 0.009, "cells": 6}, "formation_energy_ev_per_atom": {"mean": -2.234, "standard_error": 0.007, "cells": 6}, "reuss_lower_bound_on_youngs_modulus_gpa": 49.147, "neighbours": {"Bi": {"O": {"number": 5.139, "median_distance_angstrom": 2.279}}, "O": {"Bi": {"number": 1.468, "median_distance_angstrom": 2.279}, "Si": {"number": 1.146, "median_distance_angstrom": 1.629}}, "Si": {"O": {"number": 4.009, "median_distance_angstrom": 1.629}}}, "spectrum": {"note": "Near and below the gap it includes the defect states that so fast a quench leaves.", "photon_energy_ev": [3.0, 3.5, 4.0, 4.5, 5.0, 5.5, 6.0, 6.5, 7.0], "epsilon_2": [0.0, 0.0, 0.003, 0.356, 1.088, 1.966, 2.947, 3.86, 4.271]}, "notes_on_the_results": {"remarks": ["Cell 2 gave no elastic constants. They came out unstable, which this method's noise can cause.", "HSE06's highest filled and lowest empty levels at Γ, which may be a defect's, lie 4.32, 4.32, 4.22, 4.25 eV apart in the cells. It puts the six levels on each side of the gap 0.81 eV further apart, on average, than r²SCAN does.", "Tauc's line is fitted to the cells' mean r²SCAN spectrum of independent electrons, raised by that much, where α is 30,000 to 200,000 cm⁻¹. α first reaches 10,000 cm⁻¹ at 4.35 eV and 100,000 cm⁻¹ at 4.90 eV.", "The cells' own indices are 1.929, 1.896, 1.964, 1.962, and those cells' mean density is 5.777 g/cm³."]}, "run_times": ["r²SCAN response to a field in our DFT code, 8 runs (99 atoms): 28 to 38 s each on one H100.", "r²SCAN+rVV10 relaxation in our DFT code, 4 runs (99 atoms): 50 to 109 s each on 8 vCPUs (AMD EPYC, Intel Xeon).", "r²SCAN+rVV10 force constants in our DFT code, along moves proposed by the learned potential PET-MAD-S 1.6, 4 runs (99 atoms): 122 to 299 s each on 8 vCPUs (AMD EPYC, Intel Xeon)."]}